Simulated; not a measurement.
{"formula": "V2Ga3Al4", "space_group": "C2/m", "property": "relaxed structure and formation energy", "method": {"name": "r²SCAN", "program": "dft", "known_error": "On alloys and other crystals with few anions or none in our tests, it missed measured formation enthalpies by 0.05 eV per atom and volumes by 1.5% on average. Its competing phases and elements may have used any of our builds. Put on one zero, their energies agreed within 0.13 meV per atom in nine of ten, but about one magnetic run in fifty ended in another state."}, "notes": ["A learned potential took the relaxation's first steps, and DFT finished it. No distortion of lower symmetry was looked for, except any that an order of spins or orbitals brings, so the crystal may be unstable against one.", "The hull is built from a list of measured and predicted phases of these elements, in the same method. Most of those were relaxed by a learned potential and then loosely by DFT, which in a few left the potential's cell as it was.", "In our tests the cohesive energies of 22 transition metals missed by 0.4 eV per atom on average, and a compound carries its elements' errors in proportion.", "The states at the Fermi level are averaged over about 0.1 eV.", "A label such as Ga1 counts that element's sites, in the structure's order.", "The formation energy is relative to bcc V, α-Ga and fcc Al.", "Our list of phases has no other structure of this formula, so none was compared."], "structure": {"cell": {"a": 9.113, "b": 3.671, "c": 8.473, "beta": 111.37}, "sites": [["V", "4i", 0.3466, 0, 0.7842], ["Ga", "2a", 0, 0, 0], ["Ga", "4i", 0.3219, 0, 0.4448], ["Al", "4i", 0.0093, 0, 0.6731], ["Al", "4i", 0.3262, 0, 0.1116]], "relaxed_in": "r²SCAN", "before_relaxation": {"source": "a calculated one from the Alexandria database", "space_group": "C2/m", "cell": {"a": 9.235, "b": 3.708, "c": 8.464, "beta": 110.2}, "sites": [["V", "4i", 0.3536, 0, 0.7855], ["Ga", "2a", 0, 0, 0], ["Ga", "4i", 0.3175, 0, 0.4423], ["Al", "4i", 0.0149, 0, 0.673], ["Al", "4i", 0.3235, 0, 0.1116]]}}, "values": {"formation_energy_eV_per_atom": -0.189, "energy_above_hull_meV_per_atom": 89, "cohesive_energy_eV_per_atom": 3.77, "band_gap_eV": 0.0, "states_at_fermi_level_per_eV_per_atom": 0.36, "unenhanced_sommerfeld_coefficient_mJ_per_K2_per_mol_of_atoms": 0.84, "density_g_per_cm3": 5.27, "volume_Å3_per_atom": 14.66, "magnetic_order": "none", "dimensions_of_bonding": 3, "is_polar": false, "nearest_neighbours_Å": {"V–Ga": 2.61, "Ga–Ga": 2.62, "Al–Al": 2.64}, "neighbours": {"V": "5 Ga (2 at 2.61, 2 at 2.71 and 1 at 2.80 Å) and 7 Al at 2.73 to 2.87 Å [cuboctahedron]", "Ga1": "4 V at 2.61 Å and 8 Al (2 at 2.77 and 6 at 2.80 Å) [cuboctahedron]", "Ga2": "3 Ga (2 at 2.62 and 1 at 3.03 Å), 3 V (2 at 2.71 and 1 at 2.80 Å) and 6 Al at 2.76 to 2.84 Å [cuboctahedron]", "Al1": "3 Al (2 at 2.64 and 1 at 2.88 Å), 3 V (2 at 2.73 and 1 at 2.87 Å) and 6 Ga (2 at 2.76, 3 at 2.80 and 1 at 2.81 Å) [cuboctahedron]", "Al2": "4 Al at 2.64 Å, 4 V (2 at 2.76, 1 at 2.78 and 1 at 2.85 Å) and 4 Ga (1 at 2.77, 2 at 2.80 and 1 at 2.84 Å) [cuboctahedron]"}, "shortest_distances_of_other_pairs_Å": {"V–V": 3.67}, "lowest_mixture_of_other_formulas": [{"formula": "VAl3", "space_group": "I4/mmm", "share_of_atoms": 0.593, "formation_energy_eV_per_atom": -0.336, "structure_is_from": "the Materials Project"}, {"formula": "V2Ga5", "space_group": "P4/mbm", "share_of_atoms": 0.259, "formation_energy_eV_per_atom": -0.305, "structure_is_from": "the Materials Project"}, {"formula": "Ga", "share_of_atoms": 0.148}], "energy_above_that_mixture_meV_per_atom": 89}, "notes_on_the_results": {"notes": ["No lower state came from starting with parallel or opposed spins. The first, coarse run had moments, which died in the relaxation."]}, "run_times": {"relaxation_and_ground_state": ["The learned potential PET-OMat, first guess at the structure, which DFT may not use (9 atoms): 8 s on 4 vCPUs (AMD EPYC).", "r²SCAN single point, 7 runs (9 atoms): from 5 s (240 k-points, light settings) to 17 s (240 k-points, spin-polarised, light settings) on 4 vCPUs, summing to 84 s.", "r²SCAN single point, 5 runs: from 7 s (9 atoms, 675 k-points) to 17 s (18 atoms, 144 k-points, spin-polarised, light settings) on 16 vCPUs, summing to 58 s.", "r²SCAN relaxation, 2 runs (9 atoms, 288 k-points, spin-polarised): 27 s (8 steps) and 65 s (7 steps) on 16 vCPUs (Intel Xeon).", "r²SCAN single point with band energies (9 atoms, 384 k-points, bands at 482 k-points): 10 s on 16 vCPUs (AMD EPYC).", "Together these used 49 vCPU-minutes."]}}